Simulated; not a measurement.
{"material": "amorphous Ge₄₄Se₅₆", "family": "infrared chalcogenide glasses", "design": {"base": "Se", "second": "Ge", "second_percent": 44, "third": null, "third_percent": 0, "fourth": null, "fourth_percent": 0}, "nominal_atomic_percent": {"Ge": 44.0, "Se": 56.0}, "method": "One cell of this glass, which learned potentials quenched from the melt and DFT then relaxed. One cell's values scatter about the glass's. The melts were cooled under a load, which was chosen to bring six trial glasses near their measured densities. So fast a quench leaves more disorder than a real glass has, and the composition may really crystallise or unmix. VASP then calculated the cells in r²SCAN+rVV10 at one k-point, without spin. A cell counts as relaxed if no force is over 0.15 eV/Å. A learned potential proposes how the ions follow a strain or a field, and directions in which it slides are pinned. That can leave one cell's modulus a fifth too high. The moduli are Voigt's averages, an upper bound. Neighbours are counted within 0.4 Å of the sum of their covalent radii but not across four-membered rings, and their means are over the atoms. The mean bond length averages each kind of bond's median. The formation energy is from the elements' crystals and molecules, whose runs had their own cutoff and k-meshes, with no correction. The electrons' responses are plain r²SCAN's. The spectrum is of independent electrons on a finer mesh, with the empty bands raised by HSE06's shift. Tauc's line is fitted where α is 100,000 to 400,000 per cm. The index is at 1550 nm, from that spectrum alone. The index leaves out the defects' absorption, below the Tauc gap or under 0.25 eV in r²SCAN. A nearly gapless cell's index can be a fifth from the others'.", "check_against_measurements": {"summary": "Against measurements on chalcogenide films and glasses, this method's mean error, and its root-mean-square error in a change, were: density 3% low and 4% (32 cases, and 1 with no value); Young's modulus 14% low and 20% (32 cases); index 7% high and 11% (18 cases); dielectric constant κ 4% high and 24% (8 cases, and 2 with no value); Tauc gap 22% low and 29% (27 cases). Over amorphous materials of all sorts, they were 1% high and 2% for 50 bond lengths, and 1% high and 13% for 53 coordination numbers. Between like materials the Tauc gap did no better than predicting no change. There were too few cases to judge dielectric constant κ. No formation energy or thermal conductivity was compared.", "properties": {"density": {"bar": "met", "least_change_taken_as_resolved": "10%"}, "Young's modulus": {"bar": "missed, with an error in a change of 20%, against a bar of 13% and 44% for predicting no change", "least_change_taken_as_resolved": "22%"}, "refractive index": {"bar": "missed, with an error in a change of 11%, against a bar of 3.5% and 22% for predicting no change", "least_change_taken_as_resolved": "13%"}, "mean bond length": {"bar": "missed, with an error in a change of 2.7% among films, against a bar of 2% and 22% for predicting no change", "least_change_taken_as_resolved": "4%"}, "mean coordination number": {"bar": "missed, with an error in a change of 13% (15% among films), against a bar of 10% and 69% for predicting no change", "least_change_taken_as_resolved": "17%"}}, "failed": {"Tauc gap, between like materials": "an error in a change of 29%, against a bar of 9% and 24% for predicting no change"}}, "atoms_in_the_cell": {"Ge": 44, "Se": 56}, "density_g_per_cm3": 4.554, "youngs_modulus_gpa": 22.815, "mean_coordination": 2.86, "mean_bond_length_angstrom": 2.461, "formation_energy_ev_per_atom": -0.154, "bulk_modulus_gpa": 18.911, "shear_modulus_gpa": 8.782, "failures": [], "structure_from_the_learned_potential": {"cubic_cell_side_angstrom": 13.969, "positions_angstrom": {"Ge": [[7.554, 8.326, 8.996], [4.308, 13.302, 6.845], [6.498, 2.555, 13.809], [4.201, 13.512, 0.853], [11.793, 12.59, 6.884], [8.054, 7.445, 5.632], [6.839, 4.509, 12.103], [13.076, 9.479, 11.347], [0.822, 6.744, 1.732], [3.977, 0.69, 8.869], [5.868, 1.891, 9.884], [10.487, 8.852, 0.631], [3.895, 8.173, 0.994], [3.055, 11.689, 2.471], [0.22, 4.642, 8.206], [11.484, 5.058, 0.574], [9.131, 2.006, 10.055], [6.794, 4.941, 3.47], [1.539, 10.115, 6.859], [6.901, 10.407, 1.297], [5.56, 10.346, 11.447], [12.103, 13.417, 10.089], [9.1, 5.554, 2.921], [11.757, 9.481, 9.074], [7.061, 4.91, 8.749], [5.035, 7.899, 11.638], [6.81, 13.038, 3.991], [3.608, 11.225, 9.926], [9.472, 10.776, 4.246], [2.338, 7.641, 9.005], [0.792, 1.575, 1.581], [0.46, 12.697, 4.541], [11.965, 1.435, 13.539], [11.935, 12.016, 13.211], [9.254, 1.778, 2.535], [12.764, 4.101, 2.606], [13.956, 4.701, 12.387], [13.253, 1.307, 7.553], [10.836, 6.629, 8.05], [12.208, 12.057, 1.79], [4.568, 2.426, 3.067], [2.289, 2.335, 5.828], [5.058, 4.581, 6.285], [0.155, 8.537, 0.038]], "Se": [[6.345, 11.709, 13.334], [11.776, 4.665, 8.84], [10.471, 3.875, 3.816], [13.932, 2.27, 5.491], [13.282, 6.329, 3.506], [0.029, 12.979, 7.791], [9.143, 13.197, 4.325], [7.837, 9.447, 6.763], [2.822, 10.221, 0.51], [8.839, 2.409, 0.263], [12.071, 8.328, 6.96], [13.873, 2.399, 9.504], [7.14, 6.935, 12.018], [3.031, 4.267, 4.706], [7.421, 2.398, 8.129], [6.286, 8.127, 1.27], [10.539, 11.636, 8.711], [5.974, 10.851, 3.487], [7.265, 0.917, 11.471], [4.687, 7.483, 9.315], [11.484, 3.571, 12.592], [9.993, 7.966, 9.872], [9.025, 5.599, 6.82], [4.002, 10.985, 7.462], [3.209, 1.784, 0.886], [11.582, 1.002, 1.854], [1.18, 4.619, 0.626], [3.384, 6.89, 12.995], [0.706, 12.867, 1.978], [9.255, 10.963, 1.575], [10.729, 10.143, 12.341], [1.725, 9.71, 10.097], [6.568, 13.44, 6.313], [13.66, 11.952, 11.487], [5.858, 6.75, 4.801], [3.096, 0.212, 4.957], [12.634, 9.516, 1.805], [7.395, 10.578, 10.0], [6.706, 3.153, 4.996], [5.413, 4.423, 1.656], [0.285, 1.194, 13.145], [2.688, 13.427, 10.412], [1.198, 5.933, 10.172], [12.022, 11.28, 4.951], [1.669, 10.532, 4.362], [4.987, 4.014, 10.529], [3.117, 2.738, 8.015], [12.457, 6.726, 13.056], [6.229, 0.421, 2.083], [2.166, 7.756, 6.665], [8.796, 4.458, 10.627], [2.918, 7.185, 2.876], [9.551, 7.71, 3.811], [10.569, 13.836, 12.319], [9.213, 5.841, 0.608], [10.984, 0.863, 6.906]]}}, "structure_relaxed_by_dft": {"cubic_cell_side_angstrom": 14.057, "positions_angstrom": {"Ge": [[7.428, 8.445, 9.062], [4.255, 13.39, 6.829], [6.735, 2.543, 13.9], [4.539, 13.17, 1.058], [11.813, 12.836, 7.208], [7.984, 7.492, 5.693], [6.815, 4.588, 12.239], [13.122, 9.494, 11.607], [0.888, 6.709, 1.801], [4.061, 0.691, 8.872], [5.988, 1.874, 9.928], [9.937, 9.366, 0.81], [3.907, 8.175, 0.912], [3.099, 11.51, 2.633], [0.039, 4.874, 8.167], [11.731, 5.152, 0.585], [9.287, 2.159, 10.119], [6.889, 4.881, 3.328], [1.012, 10.18, 6.554], [7.234, 10.387, 0.902], [5.262, 10.472, 11.39], [12.305, 13.609, 10.428], [9.186, 5.657, 2.845], [11.749, 9.586, 9.31], [7.079, 5.017, 8.936], [4.831, 7.983, 11.628], [7.026, 13.038, 3.981], [3.43, 11.337, 9.827], [9.552, 11.002, 4.435], [2.191, 7.85, 8.892], [1.381, 1.297, 1.489], [13.935, 12.58, 3.766], [12.269, 1.437, 13.807], [12.108, 12.023, 13.493], [9.518, 1.818, 2.566], [12.953, 4.136, 2.647], [0.191, 4.564, 12.511], [13.402, 1.464, 7.614], [10.747, 6.705, 8.294], [12.358, 11.573, 1.941], [4.697, 2.2, 2.851], [2.356, 2.318, 5.875], [5.268, 4.415, 6.19], [0.042, 8.486, 0.141]], "Se": [[5.961, 11.968, 13.226], [11.735, 4.722, 9.009], [10.597, 3.994, 3.796], [0.013, 2.43, 5.548], [13.544, 6.306, 3.667], [0.028, 13.224, 7.897], [9.252, 13.431, 4.714], [7.707, 9.516, 6.797], [2.823, 10.211, 0.499], [9.057, 2.754, 0.348], [11.948, 8.394, 7.17], [14.01, 2.649, 9.521], [6.976, 7.037, 11.968], [3.212, 4.18, 4.708], [7.544, 2.511, 8.201], [6.232, 8.162, 1.208], [10.661, 12.003, 9.169], [6.442, 10.848, 3.29], [7.475, 0.925, 11.468], [4.537, 7.556, 9.274], [11.772, 3.536, 12.761], [9.907, 8.097, 10.077], [8.95, 5.69, 6.972], [3.747, 11.131, 7.417], [3.675, 1.357, 0.419], [11.879, 0.949, 2.003], [1.264, 4.569, 0.716], [3.255, 6.888, 13.008], [1.248, 12.821, 1.543], [9.93, 11.694, 1.875], [10.747, 10.262, 12.568], [1.556, 9.848, 10.077], [6.505, 13.587, 6.246], [13.791, 11.945, 11.721], [5.885, 6.642, 4.74], [2.827, 0.088, 5.089], [12.323, 9.105, 1.861], [7.261, 10.673, 10.156], [6.876, 3.008, 4.765], [5.444, 4.278, 1.552], [0.454, 1.183, 13.199], [2.743, 13.558, 10.461], [0.91, 6.29, 10.079], [11.891, 11.258, 5.515], [1.011, 10.342, 4.099], [4.983, 3.913, 10.693], [3.174, 2.752, 8.061], [12.748, 6.644, 13.003], [6.558, 0.36, 2.038], [2.02, 7.929, 6.543], [8.828, 4.577, 10.811], [3.003, 7.148, 2.823], [9.488, 7.774, 3.892], [10.783, 13.917, 12.688], [9.56, 6.202, 0.581], [11.1, 1.045, 7.046]]}}, "run_times": ["melt and quench on a learned NEP in LAMMPS, and an anneal on PET-MAD-S 1.6, 6 runs (100 atoms): 723 to 1,231 s each on 4 vCPUs (AMD EPYC, Intel Xeon).", "r²SCAN+rVV10 relaxation in VASP, 6 runs (100 atoms): 414 to 1,139 s each on 16 vCPUs (AMD EPYC, Intel Xeon).", "r²SCAN response to a field in VASP, 4 runs (100 atoms): 1,394 to 2,604 s each on 16 vCPUs (AMD EPYC, Intel Xeon).", "r²SCAN+rVV10 force constants in VASP, 4 runs (100 atoms): 352 to 466 s each on 16 vCPUs (Intel Xeon).", "r²SCAN+rVV10 elastic constants in VASP, 6 runs (100 atoms): 584 to 890 s each on 16 vCPUs (AMD EPYC, Intel Xeon).", "HSE06 levels in VASP, 4 runs (100 atoms): 144 to 190 s each on 16 vCPUs (AMD EPYC, Intel Xeon).", "r²SCAN optical spectrum in VASP, 4 runs (100 atoms): 378 to 600 s each on 16 vCPUs (AMD EPYC, Intel Xeon)."]}